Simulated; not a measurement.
{"formula": "Mg2Pd3Bi2", "space_group": "R3m", "property": "Bader charges", "method": {"name": "r²SCAN, with Bader's analysis of the density", "program": "our DFT code", "known_error": "In our tests on over 100 crystals, our DFT code's and VASP's mean charges of an element differed by 0.01 e in the median, and by about 0.3 e at most, in perchlorates, where our DFT code's match a calculation with all the electrons."}, "notes": ["Sites are numbered by element in the order of the structure's list, and are given only where an element's atoms differ by 0.05 e or more.", "A Bader charge is not an oxidation state: in a salt it's usually smaller, and in an alloy it also counts how the atoms share the space.", "Our own script averages the atoms' charges, and gives any maximum of the density on a bond between two like atoms of a non-metal or metalloid to those atoms.", "Electrons between the atoms, as in an electride, count as an atom's unless the density has a maximum there.", "The values leave out spin–orbit coupling."], "values": {"mean_charges_e": {"Mg": 1.59, "Pd": -0.99, "Bi": -0.11}, "charges_of_unlike_sites_e": {"Pd1": -1.15, "Pd2": -1.04, "Pd3": -0.78, "Bi1": 0.05, "Bi2": -0.26}, "mean_basin_volumes_Å3": {"Mg": 6.5, "Pd": 23.6, "Bi": 28.5}}, "structure": {"cell": {"a": 4.65, "c": 22.575}, "sites": [["Mg", "3a", 0, 0, 0], ["Mg", "3a", 0, 0, 0.4927], ["Pd", "3a", 0, 0, 0.1232], ["Pd", "3a", 0, 0, 0.6203], ["Pd", "3a", 0, 0, 0.8711], ["Bi", "3a", 0, 0, 0.25], ["Bi", "3a", 0, 0, 0.744]], "relaxed_in": "r²SCAN", "starting_structure": "a calculated one from the Open Quantum Materials Database"}, "ground_state": {"method": "r²SCAN", "program": "our DFT code", "energy_above_hull_meV_per_atom": 40, "magnetic_order": "none"}, "run_times": {"this_property": ["Our DFT code, r²SCAN single point with Bader charges (7 atoms, 784 k-points): 23 s on 4 vCPUs (AMD EPYC)."]}}